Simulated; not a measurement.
{"formula": "Ba3ThSe5S2", "space_group": "Imm2", "property": "band gap", "method": {"name": "HSE06, without phonons or spin–orbit coupling, but for the values that name the coupling", "program": "dft", "known_error": "In our tests on 150 semiconductors to which it gave 1 to 4 eV, HSE06 missed the measured gap by 0.3 eV on average, and was up to about 1 eV too narrow in ionic ones."}, "notes": ["HSE06's band edges were sought on its k-mesh, at points where the ground state's bands lie at or near their edges, and where its own levels pointed to a narrower gap. So a place that symmetry doesn't fix is usually taken from those bands, and is only rough.", "The change that spin–orbit coupling makes to the gap is from HSE06 made self-consistent with it.", "Coordinates of k are in the reciprocal axes of the conventional cell."], "structure": {"cell": {"a": 5.818, "b": 12.45, "c": 9.342}, "sites": [["Ba", "2a", 0, 0, 0], ["Ba", "4d", 0, 0.2625, 0.2986], ["Th", "2b", 0, 0.5, 0.92], ["Se", "2a", 0, 0, 0.3603], ["Se", "4d", 0, 0.2652, 0.9537], ["Se", "4d", 0, 0.4046, 0.6177], ["S", "4c", 0.3196, 0, 0.7088]], "relaxed_in": "r²SCAN+rVV10", "starting_structure": "a calculated one, made by putting other elements into a structure from the Materials Project or the Crystallography Open Database and relaxing it with the learned potential PET-OMat"}, "values": {"band_gap_eV": 2.48, "gap_type": "indirect", "valence_top_at": "near k = (0.53, 0, 0)", "conduction_bottom_at": "zone-boundary point k = (0.5, 0.5, 0)", "least_direct_gap_eV": 2.62, "least_direct_gap_at": "near k = (0.5, 0, 0)", "band_gap_with_spin_orbit_eV": 2.43, "least_direct_gap_with_spin_orbit_eV": 2.57}, "ground_state": {"method": "r²SCAN+rVV10", "program": "dft", "energy_above_hull_meV_per_atom": 33, "band_gap_eV": 1.81, "band_gap_with_spin_orbit_eV": 1.76, "magnetic_order": "none"}, "notes_on_the_results": {"notes": ["At their nearest, the two edges' k-points lie 0.25 Å⁻¹ apart."]}, "run_times": {"this_property": ["HSE06 single point with band energies, 2 runs (11 atoms, bands at 2 k-points): 12 s (16 k-points) and 34 s (32 k-points) on 16 vCPUs.", "HSE06+SOC single point with band energies (11 atoms, 16 k-points, bands at 2 k-points): 1.9 min on 32 vCPUs (Intel Xeon).", "Together these used 74 vCPU-minutes."]}}